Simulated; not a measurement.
{"material": "A free film of monoclinic (P2₁/c) ZrO2 with (011) faces, 8 layers of cations thick, at its crystal's own lattice, with 3 × (O replaced by 2 F) on each face of the cell", "series": ["A free film of monoclinic (P2₁/c) ZrO2 with (011) faces, 8 layers of cations thick, at its crystal's own lattice, with both faces ended alike. What changes is the ending.", "A free film of a compound in the phase monoclinic (P2₁/c) with (011) faces, 8 layers of cations thick, at its crystal's own lattice, with 3 × (O replaced by 2 F) on each face of the cell. What changes is the compound.", "A free film of monoclinic (P2₁/c) ZrO2 with (011) faces, 8 layers of cations thick, at its crystal's own lattice, with n × (O replaced by 2 F) on each face of the cell. What changes is the number n.", "A free film of ZrO2 with faces that come from the fluorite cube's {110}, 8 layers of cations thick, at its crystal's own lattice, with 3 × (O replaced by 2 F) on each face of the cell. What changes is the phase and its face."], "method": "Plane-wave PAW DFT in VASP 6.6.1, with static nuclei and a 600 eV cutoff, on a neutral periodic film of Zr16O26F12 with 14 Å of vacuum and a dipole correction. It was cut from the crystal's r²SCAN+rVV10 structure (indexed on a cell of 5.130, 5.234 and 5.291 Å at 90.0°, 99.1° and 90.0°), with a face of 5.130 × 7.442 Å at 83.5°. Energies are on a 3×1 k-mesh that is shifted off Γ. Levels are on a 2×2 one with Γ, which can miss a band's edge, and so are HSE06's energies, as differences from r²SCAN+rVV10's. One-shot HSE06 is HSE06's energy and levels on r²SCAN+rVV10's orbitals, without self-consistency. There is no vibrational energy, substrate or electrode. The learned potential PET-MAD, with an electrostatic term of ours, relaxed 1015 arrangements of a face on 2 cuts of the crystal, with the inside held, and then 56 whole films. It also relaxed 7 starts made from the forms that like films take at another thickness or strain, in a smaller cell or in a like compound. With steps from PET-MAD, r²SCAN+rVV10 relaxed 9 structures, and this is the lowest that keeps the phase. The others ended +0.18, +0.84, +1.07, +1.23, +1.24, +1.30, +1.38 and +1.39 eV from it. No larger cell was searched, and no other phase unless this film or a like one fell into it. Every atom was free, with no symmetry. The other functionals' values are single points on that structure and on its crystal's. By our own marks, a film keeps its phase if at most a twentieth of its middle layers' bonds break, as few are new, and as vectors they lie within 0.42 Å of the crystal's on average. A bond that moves by over 1.2 Å counts as broken.", "known_errors": ["We have no measured energy for this sort of ending.", "The crystals' ionisation energies in HSE06, one-shot or self-consistent, against 9 from photoemission on oxides and GaN: 7% off on average (our mark is 10%), and 3 are too large in size; the changes between them are 71% off (mark 50%), and 24 of 27 go the right way. This missed our marks.", "A search with twice the effort, from another seed, found a lower form, by over 0.02 J/m², in 3 of 34 films with an ending or moved ions that keep their phase. The largest gain was 0.09 J/m², or 8% of their mean surface energy.", "The records give the forms so found, but a film with no such start may have missed as much.", "In PBEsol, Quantum ESPRESSO's energies for each area differ from VASP's by 1.1% on average, in 82 of our bare films.", "On average over the 319 of our bare ZrO2 films that had both, one-shot HSE06 differs from self-consistent HSE06 by 0.2% in the energy for each area, +0.05 eV (+0.6%) in the ionisation energy and +0.12 eV (+2.4%) in the gap."], "thickness_at_the_crystal's_density_nm": 1.48, "r²SCAN+rVV10_phase": "Of the 73 bonds that its middle has as cut, it has broken 0, and it has made 0 new. As vectors they lie 0.06 Å from the crystal's. The coordination there is 6.7. So it keeps its phase.", "energies": {"about": "The film's energy over that of its crystal and the gases, for the area of its two faces, so it's their mean. The cell takes up 12 HF and gives off 6 H2O, as free molecules at 0 K.", "surface_energy_J_per_m2": {"r²SCAN+rVV10": -1.092, "r²SCAN": -1.241, "PBEsol": -1.031, "LDA": -1.129, "one-shot HSE06": -1.111}, "the_compound's_usual_phase": "monoclinic (P2₁/c)", "the_film's_energy_over_that_phase's_crystal_and_the_gases_meV_per_cation": {"r²SCAN+rVV10": -323.1, "r²SCAN": -367.4, "PBEsol": -305.2, "LDA": -334.2, "one-shot HSE06": -328.9}, "coverage": "7.91 × (O replaced by 2 F) per nm²", "energy_of_the_change_from_the_bare_film_eV": {"for": "each (O replaced by 2 F)", "r²SCAN+rVV10": -2.283, "r²SCAN": -2.234, "PBEsol": -1.99, "LDA": -2.224, "one-shot HSE06": -2.05, "methods_agree_on_the_sign": "yes"}}, "r²SCAN+rVV10_stress": {"about": "The film's stress beyond its crystal's, as the mean of its two faces. It's positive where a face would shrink, and x is along the cell's first axis.", "surface_stress_N_per_m": {"xx": 0.69, "yy": 1.09, "xy": 0.4}}, "levels_eV": {"the_top's_vacuum_over_the_bottom's": {"r²SCAN+rVV10": 0.42, "r²SCAN": 0.41, "PBEsol": 0.39, "LDA": 0.39}, "about_the_edges": "Against the vacuum beside each face. The film's own edges are its last filled and first empty levels, wherever in the film they lie. The crystal's edges are those of the bulk, placed by the mean potential at the middle layers' cations, so they leave out surface states and confinement.", "the_film's_own_edges": {"r²SCAN+rVV10": {"top": {"ionisation_energy": 9.3, "electron_affinity": 4.97}, "bottom": {"ionisation_energy": 8.88, "electron_affinity": 4.55}, "gap": 4.33}, "one-shot HSE06": {"top": {"ionisation_energy": 10.04, "electron_affinity": 4.53}, "bottom": {"ionisation_energy": 9.62, "electron_affinity": 4.11}, "gap": 5.51}}, "the_crystal's_edges": {"r²SCAN+rVV10": {"top": {"ionisation_energy": 9.21, "electron_affinity": 5.06}, "bottom": {"ionisation_energy": 8.79, "electron_affinity": 4.65}, "gap": 4.15}, "one-shot HSE06": {"top": {"ionisation_energy": 9.94, "electron_affinity": 4.63}, "bottom": {"ionisation_energy": 9.52, "electron_affinity": 4.21}, "gap": 5.31}}, "change_in_the_crystal's_ionisation_energy_from_the_bare_film_as_the_faces'_mean": {"r²SCAN+rVV10": 2.71, "one-shot HSE06": 2.71, "methods_agree_on_the_sign": "yes"}}, "r²SCAN+rVV10_structure": {"about": "Coordinations are Hoppe's effective ones, with their weighted bond lengths. An anion's charge is Bader's, with its hydrogens'. A face's anions are those down to 1.2 Å under its outer layer of cations.", "space_group_within_0.05_A": "P1", "its_cut_leaves_two_like_faces": false, "the_crystal": {"coordination": 6.7, "bond_A": 2.143, "bader_charge_e": 2.67, "anions": ["4 O on 3 cations at 2.10 Å, -1.31 e", "4 O on 4 cations at 2.21 Å, -1.36 e"]}, "layers_of_cations_from_the_top": {"coordination": [6.6, 6.8, 6.7, 6.7, 6.7, 6.7, 6.9, 6.4], "bond_A": [2.093, 2.125, 2.139, 2.142, 2.142, 2.137, 2.156, 2.103], "bader_charge_e": [2.78, 2.71, 2.67, 2.67, 2.67, 2.68, 2.71, 2.77]}, "each_face's_anions_and_any_foreign_ones_inside": {"top": ["1 F on 1 cation at 1.88 Å, -0.65 e", "5 F on 2 cations at 2.11 Å, -0.75 e", "1 O on 4 cations at 2.21 Å, -1.35 e"], "bottom": ["1 F on 1 cation at 1.89 Å, -0.67 e", "4 F on 2 cations at 2.15 Å, -0.75 e", "1 F on 3 cations at 2.26 Å, -0.79 e", "1 O on 3 cations at 2.08 Å, -1.28 e", "1 O on 4 cations at 2.24 Å, -1.35 e"]}, "cell_A": [[5.13, 0.0, 0.0], [0.84, 7.395, 0.0], [0.0, 0.0, 32.1]], "fractional_positions": {"F": "0.6631 0.3899 0.7825; 0.2420 0.5067 0.7362; 0.8780 0.1417 0.7293; 0.7682 0.6346 0.7240; 0.4021 0.1851 0.7018; 0.2717 0.8499 0.7017; 0.0320 0.4007 0.3263; 0.4466 0.3477 0.2878; 0.5999 0.7025 0.2771; 0.1342 0.0941 0.2750; 0.1202 0.6394 0.2670; 0.7978 0.9630 0.2175", "Zr": "0.6217 0.3850 0.7243; 0.0760 0.6352 0.6807; 0.0768 0.0897 0.6716; 0.6769 0.4257 0.6156; 0.6903 0.8826 0.6055; 0.1635 0.1355 0.5666; 0.1693 0.5928 0.5570; 0.7639 0.9263 0.4996; 0.7707 0.3825 0.4910; 0.2437 0.6352 0.4511; 0.2575 0.0927 0.4399; 0.8377 0.4219 0.3870; 0.8573 0.8793 0.3751; 0.3289 0.1411 0.3326; 0.3587 0.5832 0.3239; 0.8936 0.8804 0.2717", "O": "0.9157 0.3708 0.6740; 0.8505 0.8842 0.6649; 0.4385 0.5124 0.6649; 0.3352 0.0157 0.6246; 0.9559 0.6201 0.6176; 0.8564 0.1510 0.6137; 0.4964 0.6709 0.5862; 0.3539 0.3486 0.5857; 0.9984 0.8704 0.5593; 0.8959 0.3898 0.5540; 0.5254 0.0115 0.5487; 0.4065 0.5065 0.5079; 0.0372 0.1270 0.5030; 0.9370 0.6499 0.4983; 0.4351 0.8504 0.4702; 0.5835 0.1704 0.4693; 0.0774 0.3663 0.4435; 0.9794 0.8919 0.4381; 0.6112 0.5168 0.4357; 0.4872 0.0062 0.3901; 0.1161 0.6240 0.3880; 0.0160 0.1471 0.3803; 0.4897 0.3502 0.3625; 0.6605 0.6622 0.3565; 0.1507 0.8509 0.3280; 0.6748 0.0040 0.3167"}}, "notes_on_the_results": {"doubts": ["It lies on another cut of the crystal than the one that breaks the fewest bonds, on which it ended higher or left its phase. Its cut leaves part of a rumpled layer on each face, so each of its layers here joins parts of two. Like films may lie on either cut, and a difference between them can be mainly due to that.", "The bare film that its change counts from lies on another cut of the crystal, so that change includes rearranging the film from one cut to the other."]}, "run_times": ["a crystal's r²SCAN+rVV10 relaxation in VASP, with steps from PET-MAD (12 atoms): 274 s on 16 vCPUs (AMD EPYC).", "a search of the faces with the learned potential PET-MAD, 6 runs (48 to 54 atoms): 86 to 243 s each on 16 vCPUs (AMD EPYC, Intel Xeon).", "a film's r²SCAN+rVV10 relaxation in VASP, with steps from PET-MAD, 10 runs (48 to 54 atoms): 636 to 1,723 s each on 16 vCPUs (AMD EPYC, Intel Xeon).", "relaxations with the learned potential PET-MAD, 6 runs (48 to 54 atoms): 27 to 56 s each on 8 vCPUs (AMD EPYC, Intel Xeon).", "a film's single points in VASP, in r²SCAN+rVV10, r²SCAN, PBEsol and the LDA, with Bader's charges by critic2, 2 runs (48 to 54 atoms): 904 to 1,017 s each on 16 vCPUs (AMD EPYC, Intel Xeon).", "a film's one-shot HSE06 single point in VASP, after one in r²SCAN+rVV10, 2 runs (48 to 54 atoms): 877 to 918 s each on 16 vCPUs (AMD EPYC, Intel Xeon).", "a crystal's single points in VASP, in r²SCAN+rVV10, r²SCAN, PBEsol and the LDA, with Bader's charges by critic2 (12 atoms): 224 s on 8 vCPUs (AMD EPYC).", "a crystal's one-shot HSE06 single point in VASP, after one in r²SCAN+rVV10, 2 runs (12 atoms): 176 to 197 s each on 8 vCPUs (AMD EPYC).", "a crystal's single points in VASP, in r²SCAN+rVV10, r²SCAN, PBEsol and the LDA, with Bader's charges by critic2 (12 atoms): 179 s on 16 vCPUs (AMD EPYC).", "a film's HSE06 single point in VASP, after one in r²SCAN+rVV10 (48 atoms): 4,345 s on 32 vCPUs (AMD EPYC).", "a crystal's HSE06 single point in VASP, after one in r²SCAN+rVV10 (12 atoms): 1,175 s on 32 vCPUs (AMD EPYC).", "a molecule's r²SCAN+rVV10 relaxation in VASP, and its single points in the other functionals, 2 runs (2 to 3 atoms): 457 to 496 s each on 16 vCPUs (AMD EPYC)."]}